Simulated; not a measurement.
{"formula": "Ca5Nb4O15", "space_group": "P-3m1", "property": "Seebeck coefficient against doping and temperature", "of": {"carriers": "electrons"}, "method": {"name": "Boltzmann equation at a constant relaxation time, on r²SCAN's bands with spin–orbit coupling", "program": "The DFT code and BoltzTraP2 26.3.1", "known_error": "In our only tests with gaps over 1 eV in r²SCAN, on three oxides and TiCoSb, whose gaps reach 2.2 eV, it fell short of all 14 measured coefficients, typically by a third. Our checks add no k-points between the lines that a note describes, so a value can occasionally be off by several times what they show, above all where many bands cross near an edge, as in a supercell."}, "notes": ["Each mass is that of one parabolic band with as many electrons and the same conductivity or Seebeck coefficient.", "While one sign of carrier conducts, the coefficient depends on how the relaxation time changes with energy, and not on its length. The second set of values has scattering in proportion to the density of states, which in doped crystals missed measurements by more, nearly always falling short, and sometimes had the wrong sign.", "Doping only moves the Fermi level in the static crystal's bands, which is crude at 10²¹ per cm³. Phonon drag and polarons are left out, and whether the crystal can be so doped or so heated isn't calculated.", "The remaining notes are on the crystal's structure and ground state.", "In a wide-gap oxide of Ti, V, Nb, Ta, Mo or W, the gap in r²SCAN is typically 0 to 15% below the measured edge of absorption, by our tests."], "caution": "Some of these results are doubtful; see the notes after them.", "structure": {"cell": {"a": 5.576, "c": 11.302}, "sites": [["Ca", "1a", 0, 0, 0], ["Ca", "2d", "1/3", "2/3", 0.2349], ["Ca", "2d", "1/3", "2/3", 0.549], ["Nb", "2c", 0, 0, 0.3218], ["Nb", "2d", "1/3", "2/3", 0.894], ["O", "3e", 0.5, 0, 0], ["O", "6i", 0.1629, 0.8371, 0.8048], ["O", "6i", 0.1727, 0.8273, 0.3948]], "relaxed_in": "r²SCAN", "starting_structure": "a guess, made by putting other elements into another crystal's structure, and relaxing or resizing it with learned potentials"}, "values": {"net_doping_per_cm3": [1e+18, 1e+19, 1e+20, 1e+21], "seebeck_coefficient_microvolt_per_K": {"300 K": [-614, -421, -257, -122], "600 K": [-755, -557, -362, -174], "900 K": [-794, -596, -398, -201]}, "seebeck_coefficient_with_scattering_by_density_of_states_microvolt_per_K": {"300 K": [-459, -264, -103, -85], "600 K": [-639, -443, -260, -147], "900 K": [-742, -544, -353, -194]}, "seebeck_coefficient_by_axis_microvolt_per_K": {"a": {"300 K": [-621, -427, -262, -123], "600 K": [-758, -560, -364, -176], "900 K": [-796, -598, -400, -202]}, "c": {"300 K": [-527, -333, -174, -93], "600 K": [-680, -482, -291, -118], "900 K": [-723, -525, -328, -132]}}, "conductivity_over_relaxation_time_1e18_per_ohm_m_s": {"300 K": [0.015, 0.15, 1.4, 14], "600 K": [0.014, 0.14, 1.4, 14], "900 K": [0.014, 0.14, 1.4, 14]}, "conductivity_over_relaxation_time_by_axis_1e18_per_ohm_m_s": {"a": {"300 K": [0.022, 0.21, 2.0, 20], "600 K": [0.02, 0.2, 2.0, 21], "900 K": [0.02, 0.2, 2.0, 20]}, "c": {"300 K": [0.0033, 0.031, 0.22, 1.3], "600 K": [0.0015, 0.015, 0.14, 1.0], "900 K": [0.0011, 0.011, 0.1, 0.83]}}, "fermi_level_above_the_conduction_band_bottom_eV": {"300 K": [-0.1, -0.04, 0.02, 0.12], "600 K": [-0.29, -0.17, -0.05, 0.1], "900 K": [-0.5, -0.32, -0.14, 0.07]}, "conductivity_mass_in_electron_masses": {"300 K": [1.8, 1.9, 2.0, 2.0], "600 K": [2.0, 2.0, 2.0, 2.0], "900 K": [2.0, 2.0, 2.0, 2.0]}, "seebeck_mass_in_electron_masses": {"300 K": [2.6, 2.6, 3.4, 4.6], "600 K": [3.8, 3.8, 3.9, 3.8], "900 K": [3.4, 3.4, 3.4, 3.2]}, "highest_power_factor_over_relaxation_time_1e10_W_per_m_K2_s": {"300 K": 21, "600 K": 43, "900 K": 56}, "doping_at_that_power_factor_per_cm3": {"300 K": 1e+21, "600 K": 1e+21, "900 K": 1e+21}, "seebeck_coefficient_at_that_power_factor_microvolt_per_K": {"300 K": -122, "600 K": -174, "900 K": -201}, "gap_of_these_bands_eV": 3.09}, "ground_state": {"method": "r²SCAN", "program": "dft", "energy_above_hull_meV_per_atom": 94, "magnetic_order": "none"}, "notes_on_the_results": {"notes": ["The bands have a gap of 3.09 eV, against a gap of 3.12 eV without spin–orbit coupling.", "Within 0.3 eV of their bottom, the conduction bands have minima at Γ (one valley), at A (one valley, 0.07 eV higher) and at Γ (one valley, 0.15 eV higher). Valleys with a barrier of under 15 meV between them count as one. Where two bands cross, the interpolation can make the crossing look like a valley.", "The sums count the calculated bands' states within 1.2 eV of the band edges, with BoltzTraP2's limit on the Fermi function's argument (fd._FD_XMAX) set to 60. For the second set, our script finds the mean squared velocity at each energy in bins of 0.005 meV, on up to eight randomly shifted k-meshes.", "BoltzTraP2 interpolated the bands from 221 k-points that symmetry leaves distinct, and misses further points near the edges by about 3 meV. The crystal's lattice planes lie up to 11.3 Å apart, so each k-point near a band edge was put on a line of 16 across the zone, at right angles to those planes. As a check, the sums were repeated with lines of half as many, and with a Fourier series that is smoother from one line to the next, each time with other random shifts. That changes the given tables of Seebeck coefficients and conductivities by 2% or less, with a coefficient's size taken as at least 86 μV/K and at most 500.", "The values without an axis are for grains of all orientations side by side. It can conduct under 5% as well along c as it does at best, so the coefficient there is of little use.", "The highest power factor is sought among the dopings of 10¹⁷ to 10²¹ per cm³ that give the coefficient the carriers' own sign, and leave the Fermi level within 0.5 eV of the gap. At 300, 600 and 900 K it is still rising at one of those limits."]}, "run_times": {"this_property": ["r²SCAN+SOC single point with band energies, 2 runs (24 atoms, 36 k-points): 26 s (bands at 28 k-points) and 72 s (bands at 91 k-points) on 16 vCPUs (AMD EPYC).", "r²SCAN+SOC single point with band energies (24 atoms, 36 k-points, bands at 136 k-points): 3.0 min on 16 vCPUs (Intel Xeon).", "BoltzTraP2, band interpolation and Boltzmann transport, 3 runs (24 atoms, 20 bands): from 21 s (113 irreducible k-points) to 26 s (221 irreducible k-points) on 4 vCPUs (Intel Xeon), summing to 73 s.", "BoltzTraP2, band interpolation and search for valleys (24 atoms, 20 bands, 91 irreducible k-points): 2 s on 4 vCPUs (AMD EPYC).", "Together these used 79 vCPU-minutes."]}}